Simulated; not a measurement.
{"formula": "CaPtCl6", "space_group": "C2/c", "property": "Bader charges", "method": {"name": "r²SCAN+rVV10, with Bader's analysis of the density", "program": "our DFT code", "known_error": "In our tests on over 100 crystals, our DFT code's and VASP's mean charges of an element differed by 0.01 e in the median, and by about 0.3 e at most, in perchlorates, where our DFT code's match a calculation with all the electrons."}, "notes": ["A Bader charge is not an oxidation state: in a salt it's usually smaller, and in an alloy it also counts how the atoms share the space.", "Our own script averages the atoms' charges, and gives any maximum of the density on a bond between two like atoms of a non-metal or metalloid to those atoms.", "The values leave out spin–orbit coupling.", "The remaining notes are on the crystal's structure and ground state.", "In our tests on compounds of Rh, Ir, Pd, Pt or Au with oxygen or a halogen, the gap in r²SCAN+rVV10 was typically 30 to 50% narrower than HSE06's, which may itself be too wide."], "structure": {"cell": {"a": 10.211, "b": 7.514, "c": 9.985, "beta": 89.82}, "sites": [["Ca", "4e", 0, 0.0186, 0.25], ["Pt", "4c", 0.25, 0.25, 0], ["Cl", "8f", 0.0566, 0.3331, 0.1057], ["Cl", "8f", 0.1565, 0.2927, 0.7909], ["Cl", "8f", 0.1701, 0.0406, 0.4988]], "relaxed_in": "r²SCAN+rVV10", "starting_structure": "a calculated one from the Alexandria database"}, "values": {"mean_charges_e": {"Ca": 1.64, "Pt": 1.07, "Cl": -0.45}, "mean_basin_volumes_Å3": {"Ca": 14.1, "Pt": 14.1, "Cl": 27.2}}, "ground_state": {"method": "r²SCAN+rVV10", "program": "our DFT code", "energy_above_hull_meV_per_atom": 0, "magnetic_order": "none"}, "run_times": {"this_property": ["Our DFT code, r²SCAN+rVV10 single point with Bader charges (16 atoms, 96 k-points): 15 s on 16 vCPUs (Intel Xeon)."]}}